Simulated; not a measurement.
{"formula": "Cs3NpO2Cl4", "space_group": "C2/c", "property": "electronic permittivity and Born charges", "method": {"name": "HSE06 perturbation theory, with the ions held, on the structure from r²SCAN+rVV10, in its magnetic order", "program": "dft", "known_error": "In our tests of HSE06 on 15 magnetic insulators, beside four in which it gave no value or didn't finish, the electronic permittivity was typically 6% from the measured one, and no crystal's mean error was much over 10%, except in two compounds of Eu, whose values were 20 and 51% too high."}, "notes": ["The indices and the reflectance, at normal incidence, hold well below the gap and above the vibrations, and the polarisability is by Clausius and Mossotti's relation. A single permittivity is a mean over directions, and the single index and the reflectance follow from the mean electronic permittivity. The principal indices are listed lowest first, and the birefringence is their spread.", "Tensors have x along a and y in the plane of a and b, and a Born tensor is that of the atom at its site's listed position, with a row for each direction of the field. An element's sites are numbered in the structure's order.", "The structure's stability wasn't tested in HSE06.", "The values leave out spin–orbit coupling.", "The remaining notes are on the crystal's structure and ground state.", "A partly filled 5f shell has several states in r²SCAN, and a calculation can end in one that is up to 0.1 eV per atom above the lowest, with another gap and another ranking of the magnetic orders.", "The ground state's moments on neptunium are the spins alone, without the orbital moments that spin–orbit coupling brings. The real moments on neptunium, and their order, may be quite different, or they may vanish.", "r²SCAN puts the filled 5f levels of neptunium too high and the empty ones too low, so the real gap may be much wider than r²SCAN's, as it was by 1.5 to 2 eV in our tests of three dioxides.", "With spin–orbit coupling a gap in r²SCAN+rVV10 is usually too narrow, so it needn't be nearer the real one than the gap without.", "r²SCAN+rVV10 can choose the wrong magnetic order, or give one to a crystal that really has none."], "caution": "The crystal's structure or ground state is in some doubt; see the notes after the results.", "structure": {"cell": {"a": 15.575, "b": 7.166, "c": 12.657, "beta": 117.57}, "sites": [["Cs", "4e", 0, 0.0741, 0.25], ["Cs", "8f", 0.1508, 0.3102, 0.6274], ["Np", "4c", 0.25, 0.25, 0], ["O", "8f", 0.1983, 0.1053, 0.8665], ["Cl", "8f", 0.0959, 0.1793, 0.0468], ["Cl", "8f", 0.1533, 0.4442, 0.3641]], "relaxed_in": "r²SCAN+rVV10", "starting_structure": "a measured one from the Crystallography Open Database"}, "values": {"electronic_permittivity": 2.6, "refractive_index": 1.61, "principal_refractive_indices": [1.597, 1.614, 1.624], "birefringence": 0.026, "reflectance_below_the_gap": 0.055, "electronic_polarisability_Å3_per_formula_unit": 26.0, "electronic_permittivity_tensor": [[2.59, 0, -0.04], [0, 2.61, 0], [-0.04, 0, 2.6]], "born_charges_e": [{"site": "Cs1", "mean": 1.4, "tensor": [[1.48, 0, 0.09], [0, 1.32, 0], [0.26, 0, 1.4]]}, {"site": "Cs2", "mean": 1.31, "tensor": [[1.24, 0.06, -0.07], [0.07, 1.34, -0.01], [-0.15, -0.06, 1.36]]}, {"site": "Np", "mean": 3.72, "tensor": [[3.08, -0.03, -0.2], [0.01, 3.74, 0.83], [-0.13, 0.86, 4.34]]}, {"site": "O", "mean": -1.49, "tensor": [[-0.8, -0.01, -0.01], [-0.05, -1.45, -1.0], [-0.07, -0.98, -2.22]]}, {"site": "Cl1", "mean": -1.2, "tensor": [[-1.77, -0.16, 0.15], [-0.15, -0.96, 0.08], [0.17, 0.09, -0.88]]}, {"site": "Cl2", "mean": -1.18, "tensor": [[-0.96, -0.24, -0.01], [-0.24, -1.45, -0.39], [-0.01, -0.39, -1.13]]}]}, "ground_state": {"method": "r²SCAN+rVV10", "program": "dft", "energy_above_hull_meV_per_atom": 11, "magnetic_order": "ferromagnetic", "kind_of_order_is_decided_in_this_method": false}, "notes_on_the_results": {"notes": ["The remaining notes are on the crystal's structure and ground state.", "The magnetic order is undecided, since the lowest states are too close to rank with confidence. The spins lie 7.2 Å or more apart and hardly couple, so they would be paramagnetic at all but the lowest temperatures."]}, "run_times": {"this_property": ["HSE06 single point (20 atoms, 12 k-points, spin-polarised): 26 min on 16 vCPUs (AMD EPYC).", "HSE06 DFPT permittivity and Born charges with their ground state (20 atoms, 12 k-points, spin-polarised): 45 min on 32 vCPUs (AMD EPYC).", "Together these used 31 vCPU-hours."]}}